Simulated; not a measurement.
{"formula": "SiSe", "space_group": "Cmc2_1", "property": "relaxed structure and formation energy", "method": {"name": "r²SCAN+rVV10", "program": "dft", "known_error": "On layered crystals in our tests, it missed measured formation enthalpies by 0.08 eV per atom and volumes by 1.9% on average. Its competing phases and elements may have used one too. Put on one zero, their energies agreed within 0.13 meV per atom in nine of ten, but about one magnetic run in fifty ended in another state."}, "notes": ["The hull is built from a list of measured and predicted phases of these elements, in the same method. Most of those were relaxed by a learned potential and then loosely by DFT, which in a few left the potential's cell as it was.", "The formation energy is relative to diamond Si and trigonal Se.", "Our list of phases has no other structure of this formula, so none was compared."], "caution": "Some of these results are doubtful; see the notes after them.", "values": {"formation_energy_eV_per_atom": -0.331, "energy_above_hull_meV_per_atom": 47, "cohesive_energy_eV_per_atom": 4.09, "band_gap_eV": 0.61, "gap_is_direct": false, "least_direct_gap_eV": 0.77, "density_g_per_cm3": 3.64, "volume_Å3_per_atom": 24.4, "magnetic_order": "none", "dimensions_of_bonding": 2, "is_polar": true, "nearest_neighbours_Å": {"Si–Se": 2.3}, "neighbours": {"Si": "2 Se at 2.30 Å and 2 Si at 2.36 Å", "Se": "2 Si at 2.30 Å (99° apart)"}, "lowest_mixture_of_other_formulas": [{"formula": "SiSe2", "space_group": "P2_1/c", "share_of_atoms": 0.75, "formation_energy_eV_per_atom": -0.504, "structure_is_by_analogy": true}, {"formula": "Si", "share_of_atoms": 0.25}], "energy_above_that_mixture_meV_per_atom": 47}, "structure": {"cell": {"a": 3.506, "b": 14.032, "c": 3.967}, "sites": [["Si", "4a", 0, 0.0457, 0], ["Se", "4a", 0, 0.3493, 0.4433]], "relaxed_in": "r²SCAN+rVV10", "before_relaxation": {"source": "a calculated one from the Alexandria database", "space_group": "Cmc2_1", "cell": {"a": 3.529, "b": 15.403, "c": 4.024}, "sites": [["Si", "4a", 0, 0.0414, 0], ["Se", "4a", 0, 0.3616, 0.4478]]}}, "notes_on_the_results": {"notes": ["DFT reaches this structure both by itself and after a learned potential has taken the relaxation's first steps. No distortion of lower symmetry was looked for, except any that an order of spins or orbitals brings, so the crystal may be unstable against one.", "With a gap as narrow as this crystal's, r²SCAN+rVV10 can put the wrong valley lowest, as it does in Ge.", "The strongest bonds, judged by their lengths, form layers, and the shortest contact between those is Se–Se at 3.84 Å.", "The SiSe₂ in the mixture lies 15 meV per atom below a measured form, which is in space group Ibam (COD 2107125).", "No moments survive from a start with parallel spins.", "The band gap is indirect, from a point near k = (0.11, 1, 0) to Γ. The least direct gap lies at the zone-boundary point k = (0, 1, 0). Here k is in the reciprocal axes of the conventional cell.", "At its size, the gap in r²SCAN+rVV10 is typically 20 to 40% too narrow, by our tests, and can be under half the real one."]}, "run_times": {"relaxation_and_ground_state": ["The learned potential PET-MAD, first guess at the structure, which DFT may not use (4 atoms): 11 s on 4 vCPUs (Intel Xeon).", "r²SCAN+rVV10 single point, 2 runs (4 atoms, spin-polarised): 5 s (100 k-points) and 6 s (80 k-points) on 4 vCPUs.", "r²SCAN+rVV10 relaxation, 4 runs (4 atoms): from 6 s (80 k-points, 7 steps) to 13 s (450 k-points, 6 steps) on 4 vCPUs, summing to 33 s.", "r²SCAN+rVV10 single point with band energies, 2 runs (4 atoms, 216 k-points): 8 s (bands at 15 k-points) and 15 s (bands at 221 k-points) on 4 vCPUs (Intel Xeon).", "Together these used 5.2 vCPU-minutes."]}}